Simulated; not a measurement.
{"formula": "Ta2Pt3Se8", "space_group": "Pbam", "property": "self-trapping of a carrier as a small polaron", "of": {"carrier": "hole"}, "method": {"name": "r²SCAN supercell at one k-point, searched from several distortions in PBEsol, with the carrier's self-interaction avoided by taking its energy from an orbital of the distorted, neutral cell and its forces from a run with a twentieth of it", "program": "VASP 6.6.1, with our DFT code for the permittivities", "known_error": "In 34 cases in oxides and halides, of which only three were free holes, it agreed with measurement on whether a carrier traps itself."}, "notes": ["Only a few of the crystal's bonds and sites were distorted, so a trap elsewhere isn't ruled out.", "The values leave out spin–orbit coupling."], "structure": {"cell": {"a": 11.07, "b": 15.297, "c": 3.587}, "sites": [["Pt", "2a", 0, 0, 0], ["Pt", "4g", 0.1441, 0.2778, 0], ["Ta", "4h", 0.2006, 0.8749, 0.5], ["Se", "4g", 0.0308, 0.8418, 0], ["Se", "4g", 0.2216, 0.9996, 0], ["Se", "4h", 0.0667, 0.3747, 0.5], ["Se", "4h", 0.2347, 0.7085, 0.5]], "relaxed_in": "r²SCAN", "starting_structure": "a calculated one from the Materials Project"}, "values": {"trapping_energy_eV": 0.0}, "ground_state": {"method": "r²SCAN", "program": "our DFT code", "energy_above_hull_meV_per_atom": 0, "magnetic_order": "none"}, "notes_on_the_results": {"notes": ["The supercell has 78 atoms, and its images lie 10.8 Å apart. In that cell, at one mean-value k-point, away from Γ, VASP relaxed six starting distortions with PBEsol, in which none bound the hole, and then the likeliest of them with r²SCAN. In r²SCAN, at that k-point, the undistorted cell's highest filled orbital is 42% on Pt, 41% on Se and 17% on Ta, counting only what lies within spheres about the atoms.", "No self-trapped hole was found. From the likeliest starting structure it spread too far to count as localised in both functionals, even when the forces that it exerts on the atoms were artificially increased. So the trapping energy is given as 0. A large polaron, wider than the cell, isn't ruled out.", "A starting distortion around a single atom was calculated for Se and Pt, and for no other element. A lower state may have been missed, since the starting structures covered two of the four sites of Se. Much of the valence-band top lies on Pt.", "The remaining notes are on the crystal's structure and ground state.", "At its size, the gap in r²SCAN is typically 20 to 40% too narrow, by our tests, and can be under half the real one."]}, "run_times": {"this_property": ["Our DFT code, r²SCAN single point (26 atoms, 20 k-points): 24 s on 4 vCPUs (AMD EPYC).", "Our DFT code, r²SCAN DFPT Γ-point phonons, permittivity and Born charges with their ground state (26 atoms, 40 k-points, further k-points of its own for the field's response): 15 s on one H100 GPU."]}}